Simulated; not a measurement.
{"formula": "TiRuRhGa", "space_group": "F-43m", "property": "surface energy and work function", "of": {"face": "(1 1 1)", "terminations": ["half a plane of Rh, with Ga at 0.87 Å beneath it as cut", "half a plane of Rh, with Ti at 0.87 Å beneath it as cut"]}, "method": {"name": "r²SCAN on a slab", "program": "dft", "known_error": "In our r²SCAN tests, work functions were 0.2 eV too low on average and up to 0.7 (37 faces of 16 crystals), and five elements' mean surface energies within 21% of measurement; compounds' are untested."}, "notes": ["The surface stress is rough: in our test on one face of a metal, it went from 0.8 to 1.9 N/m with the mesh and the thickness.", "The cut leaves half of one plane on each side, and a face that ends in a whole plane can have very different values.", "The cut breaks 18.9 Ru–Rh (3.03 Å), 18.9 Ti–Ga (3.03 Å), 12.6 Rh–Ga (2.62 Å), 12.6 Ti–Rh (2.62 Å), 6.3 Ru–Ga (2.62 Å) and 6.3 Ti–Ru (2.62 Å) bonds per nm², for the two new faces together.", "The slab's two sides differ, so its energy and stress are their means, and any pair of numbers is in the order of the terminations.", "The slab is bare and stoichiometric. A learned potential (PET-OMat) chose its cut and starting positions, from which r²SCAN relaxed it, with its middle held. A reconstruction may have been missed, and no other thickness was tried."], "structure": {"cell": {"a": 6.054}, "sites": [["Ti", "4a", 0, 0, 0], ["Ru", "4c", 0.25, 0.25, 0.25], ["Rh", "4d", 0.75, 0.75, 0.75], ["Ga", "4b", 0.5, 0.5, 0.5]], "relaxed_in": "r²SCAN", "starting_structure": "a calculated one from the Alexandria database", "slab": {"atoms": 32, "thickness_A": 14.0, "surface_cell": {"a": 4.28, "b": 7.41, "gamma": 90.0}}}, "values": {"mean_surface_energy_J_per_m2": 2.92, "work_function_eV": [4.75, 4.03], "mean_tensile_surface_stress_averaged_over_directions_N_per_m": 2.3, "outer_atoms_move_out_from_slab_middle_A": [{"Rh": -0.33}, {"Rh": -0.22}]}, "ground_state": {"method": "r²SCAN", "program": "dft", "energy_above_hull_meV_per_atom": 0, "magnetic_order": "none"}, "notes_on_the_results": {"notes": ["Another cut of this face gives 3.02 J/m², as the mean of its two sides.", "Another cut of this face gives 2.89 J/m², as the mean of its two sides."]}, "run_times": {"this_property": ["The learned potential PET-OMat, first guess at the structure, which DFT may not use (4 atoms): 9 s on 4 vCPUs (AMD EPYC).", "The learned potential PET-OMat, screening and relaxations of candidate slabs, 3 runs (at most 112 atoms): from 19 s (1 face) to 55 s (8 faces) on 16 vCPUs, summing to 1.7 min.", "r²SCAN relaxation in a fixed cell, 6 runs (cell with vacuum): from 24 s (16 atoms, 81 k-points, 5 steps) to 2.2 min (40 atoms, 36 k-points, 6 steps) on 16 vCPUs (Intel Xeon), summing to 7.9 min.", "r²SCAN single point, 6 runs: from 18 s (20 atoms, 169 k-points, cell with vacuum) to 2.3 min (32 atoms, 104 k-points, cell with vacuum) on 16 vCPUs, summing to 7.5 min.", "r²SCAN single point, 5 runs: from 52 s (16 atoms, 169 k-points, cell with vacuum) to 2.4 min (4 atoms, 3,627 k-points) on 4 vCPUs (Intel Xeon), summing to 7.0 min.", "Together these used 5.0 vCPU-hours.", "These runs were for 6 cuts of its faces together."]}}